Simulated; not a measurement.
{"formula": "NaY2OsO6", "space_group": "P2_1/c", "property": "electric field gradients and quadrupole couplings", "method": {"name": "r²SCAN", "program": "dft", "known_error": "These runs use the DFT code's usual PAW data, as the ground state did."}, "notes": ["The gradients are for atoms at rest. Vzz is the tensor's principal value of largest size. A coupling is the size of eQVzz/h, for the isotope's tabulated quadrupole moment Q (Stone, IAEA, INDC(NDS)-0833, 2021). A site's number counts its element's sites in the structure's order.", "Spin–orbit coupling is left out, which can move the gradients at and beside Os. In our tests it moved some heavy elements' by next to nothing, and Bi's in Bi₂Se₃ by over half.", "We haven't compared a gradient at Os with measurement, so the known error doesn't cover it.", "The gradients are those of the magnetic state, whose order, uneven filling of the orbitals or slight distortion can give a site a gradient or an asymmetry that the structure's symmetry forbids. Where it makes a site's atoms differ, the largest is given. An NQR line leaves out the hyperfine field of that order, which would split it.", "The gradient at Os depends on how its open d shell is filled, which spin–orbit coupling, left out here, can change. In our tests on four salts of Fe with nearly degenerate d orbitals, the splittings were mostly 1.6 to 3 times too large.", "The remaining notes are on the crystal's structure and ground state.", "With spin–orbit coupling a gap in r²SCAN is usually too narrow, so it needn't be nearer the real one than the gap without.", "The magnetic orders were compared without spin–orbit coupling, which is strong on Os, and can change which is lowest.", "r²SCAN can choose the wrong magnetic order, or give one to a crystal that really has none."], "caution": "Some of these results are doubtful; see the notes after them.", "structure": {"cell": {"a": 5.385, "b": 5.783, "c": 9.411, "beta": 123.13}, "sites": [["Na", "2a", 0, 0, 0], ["Y", "4e", 0.216, 0.0711, 0.7413], ["Os", "2d", 0.5, 0, 0.5], ["O", "4e", 0.1468, 0.1733, 0.4451], ["O", "4e", 0.2523, 0.7181, 0.4145], ["O", "4e", 0.4127, 0.0707, 0.2723]], "relaxed_in": "r²SCAN", "starting_structure": "a calculated one from the Open Quantum Materials Database"}, "values": {"sites": {"Na": {"Vzz_1e21_V_per_m2": -0.88, "asymmetry": 0.66, "isotope": "23Na", "quadrupole_coupling_size_MHz": 2.21, "highest_NQR_line_MHz": 1.18}, "Y": {"Vzz_1e21_V_per_m2": -9.93, "asymmetry": 0.89}, "Os": {"Vzz_1e21_V_per_m2": -5.48, "asymmetry": 0.92, "Vzz_axis": "towards a neighbouring O", "isotope": "189Os", "quadrupole_coupling_size_MHz": 114, "highest_NQR_line_MHz": 64.5}, "O1": {"Vzz_1e21_V_per_m2": 4.47, "asymmetry": 0.76, "isotope": "17O", "quadrupole_coupling_size_MHz": 2.77, "highest_NQR_line_MHz": 0.763}, "O2": {"Vzz_1e21_V_per_m2": 5.98, "asymmetry": 0.59, "isotope": "17O", "quadrupole_coupling_size_MHz": 3.7, "highest_NQR_line_MHz": 1.05}, "O3": {"Vzz_1e21_V_per_m2": 5.74, "asymmetry": 0.27, "isotope": "17O", "quadrupole_coupling_size_MHz": 3.55, "highest_NQR_line_MHz": 1.05}}}, "ground_state": {"method": "r²SCAN", "program": "dft", "energy_above_hull_meV_per_atom": 14, "magnetic_order": "antiferromagnetic"}, "notes_on_the_results": {"notes": ["By Löwdin's projections in the DFT code, Os's d orbitals hold 5.72 electrons, and dxy + dx²−y² − (dxz + dyz)/2 − dz² is +0.01, with z along the axis of Vzz. These counts move charge from anions to cations, so they compare only between sites with like neighbours, and to about 0.03 electron. A positive imbalance makes Vzz more positive, but uneven p orbitals, which aren't counted, often outweigh it.", "Where the asymmetry is near 1, Vzz's sign and axis say little.", "The remaining notes are on the crystal's structure and ground state.", "Without a U, the gap in r²SCAN of a compound with moments on an open d shell can be several times too narrow."]}, "run_times": {"this_property": ["r²SCAN single point with electric field gradients (20 atoms, 160 k-points, spin-polarised): 3.0 min on 4 vCPUs (Intel Xeon).", "r²SCAN single point (20 atoms, 160 k-points, spin-polarised): 62 s on 16 vCPUs (Intel Xeon).", "Together these used 29 vCPU-minutes."]}}